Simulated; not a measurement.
{"series": "on bare RuO₂(110): MCl₄ dissociates at its bond to Cl", "what_changes": "the central atom M", "about": "These values are gathered from the members' own records, and the series may have further members that aren't given here. A pair of members is compared in the methods that have both. The methods disagree on it if two put it in opposite orders, each by more than any stated margin, and it's otherwise too close to tell if one is within that margin. Signs are counted likewise. A percentage is null where the mean size is within the margin. Agreement between methods doesn't show that they're right.", "quantities": [{"quantity": "the adsorption energy, in eV", "methods_and_checks": ["Plane-wave PAW DFT on slabs in the DFT code, with no zero-point terms. A learned potential proposed the structures, r²SCAN+rVV10 converged them, and any other method is a single point on those. This sort of step missed our check against measurements. Against 10 barriers from the gas to the dissociation of H₂, CH₄ and NH₃ on elemental metals, derived from experiments, r²SCAN+rVV10 was off by 0.34 eV on average (55% of their mean size), and too low in 9. Of 24 differences over 0.3 eV between those cases, r²SCAN+rVV10 had the right sign in 24, and was off by 0.26 eV (35%) on average. Most of the references are for a rigid face, where ours relaxes. That of H₂ on Ru is on the way in from the gas, where ours is a later saddle. No precursor was checked. The methods' agreement is therefore also counted without them."], "members": [{"member": "Hf", "note": "Its own record lists a doubt.", "r²SCAN+rVV10": -3.3, "rev-vdW-DF2": -3.08, "RPBE": -1.1}, {"member": "Ti", "note": "Its own record lists a doubt.", "r²SCAN+rVV10": -1.36, "rev-vdW-DF2": -1.26, "RPBE": 0.08}], "agreement": {"margin": 0.03, "rev-vdW-DF2 against r²SCAN+rVV10": {"on_each_member's_sign": {"agree": 2, "disagree": 0}, "on_each_pair's_order": {"agree": 1, "disagree": 0}, "mean_difference": 0.16, "mean_absolute_difference_as_percent_of_the_mean_size": 6.9, "mean_absolute_difference_in_changes_between_members_as_percent_of_their_mean_size": 6.2}, "RPBE against r²SCAN+rVV10": {"on_each_member's_sign": {"agree": 1, "disagree": 1}, "on_each_pair's_order": {"agree": 1, "disagree": 0}, "mean_difference": 1.82, "mean_absolute_difference_as_percent_of_the_mean_size": 78.1, "mean_absolute_difference_in_changes_between_members_as_percent_of_their_mean_size": 39.2}}}, {"quantity": "the reaction energy, in eV", "methods_and_checks": ["Plane-wave PAW DFT on slabs in the DFT code, with no zero-point terms. A learned potential proposed the structures, r²SCAN+rVV10 converged them, and any other method is a single point on those. This sort of step missed our check against measurements. Against 10 barriers from the gas to the dissociation of H₂, CH₄ and NH₃ on elemental metals, derived from experiments, r²SCAN+rVV10 was off by 0.34 eV on average (55% of their mean size), and too low in 9. Of 24 differences over 0.3 eV between those cases, r²SCAN+rVV10 had the right sign in 24, and was off by 0.26 eV (35%) on average. Most of the references are for a rigid face, where ours relaxes. That of H₂ on Ru is on the way in from the gas, where ours is a later saddle. No precursor was checked. The methods' agreement is therefore also counted without them."], "members": [{"member": "Hf", "note": "Its own record lists a doubt.", "r²SCAN+rVV10": -4.36, "rev-vdW-DF2": -4.01, "RPBE": -1.83}, {"member": "Ti", "note": "Its own record lists a doubt.", "r²SCAN+rVV10": -4.05, "rev-vdW-DF2": -3.75, "RPBE": -1.64}], "agreement": {"margin": 0.03, "rev-vdW-DF2 against r²SCAN+rVV10": {"on_each_member's_sign": {"agree": 2, "disagree": 0}, "on_each_pair's_order": {"agree": 1, "disagree": 0}, "mean_difference": 0.325, "mean_absolute_difference_as_percent_of_the_mean_size": 7.7, "mean_absolute_difference_in_changes_between_members_as_percent_of_their_mean_size": 16.1}, "RPBE against r²SCAN+rVV10": {"on_each_member's_sign": {"agree": 2, "disagree": 0}, "on_each_pair's_order": {"agree": 1, "disagree": 0}, "mean_difference": 2.47, "mean_absolute_difference_as_percent_of_the_mean_size": 58.7, "mean_absolute_difference_in_changes_between_members_as_percent_of_their_mean_size": 38.7}}}]}